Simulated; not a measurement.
{"formula": "TiCoRuAl", "space_group": "F-43m", "property": "orbital make-up of the electronic states", "method": {"name": "r²SCAN, with Löwdin's projections of the states", "program": "our DFT code", "known_error": "In our tests on 61 crystals, our DFT code and VASP agreed within 0.05 eV on a centre and 1 point on a share nine times in ten, but another choice of orbitals often changes a share by 10 to 60% of itself, and typically moves a centre by 0.1 eV, or by 0.3 for an early metal's d and 0.7 for a metal's p."}, "notes": ["Our DFT code projects the states on free atoms' orbitals, made orthogonal by Löwdin's method, and our own script averages over energy, so counts and shares are approximate.", "A shell's centre is the mean energy of the middle 80% of its filled states, over all its element's atoms, and its marks are the means around their 10% and 90% points. Its count includes its share of the bonds, so a formally empty shell has one too.", "Energies are from the valence-band top, and states are counted down to −12 eV, or −17 for Ti 3d and Al 3p. A shell may have gaps between its marks, so its centre is a mean and needn't be a level. Weight in a distant band can pull a mark far out, and the centre too.", "The shares of the highest filled and the lowest empty state are means over any states that are degenerate with them. Those within 0.3 eV can differ, since a flatter band nearby can outweigh that state.", "The rest of the states lies in shells that aren't named, such as most elements' outer s, or in no orbital, as between the atoms. Most metals' empty p shells aren't projected on, so their neighbours' counts and shares take in part of that weight.", "The remaining notes are on the crystal's structure and ground state.", "In an intermetallic compound, boride, carbide or silicide of a transition metal, the gap in r²SCAN can be too wide as well as too narrow."], "values": {"filled_shells": {"Ti 3d": {"electrons_per_atom": 2.8, "centre_eV": -2.62, "lower_mark_eV": -5.0, "upper_mark_eV": -1.0}, "Co 3d": {"electrons_per_atom": 7.9, "centre_eV": -2.0, "lower_mark_eV": -3.6, "upper_mark_eV": -1.1}, "Ru 4d": {"electrons_per_atom": 7.5, "centre_eV": -2.86, "lower_mark_eV": -4.8, "upper_mark_eV": -1.3}, "Al 3p": {"electrons_per_atom": 2.4, "centre_eV": -3.56, "lower_mark_eV": -5.8, "upper_mark_eV": -1.1}}, "shares_within_0.3_eV_of_the_valence_band_top_percent": {"Ti 3d": 41, "Co 3d": 29, "Ru 4d": 18, "Al 3p": 3, "the rest": 10}, "shares_within_0.3_eV_of_the_conduction_band_bottom_percent": {"Co 3d": 52, "Ru 4d": 27, "Ti 3d": 15, "Al 3p": 5, "the rest": 2}, "shares_of_the_highest_filled_state_percent": {"Ti 3d": 49, "Co 3d": 23, "Ru 4d": 16, "the rest": 12}, "shares_of_the_lowest_empty_state_percent": {"Co 3d": 66, "Ru 4d": 30, "Ti 3d": 4}}, "structure": {"cell": {"a": 5.917}, "sites": [["Ti", "4a", 0, 0, 0], ["Co", "4c", 0.25, 0.25, 0.25], ["Ru", "4d", 0.75, 0.75, 0.75], ["Al", "4b", 0.5, 0.5, 0.5]], "relaxed_in": "r²SCAN", "starting_structure": "a calculated one, made by putting other elements into a structure from the Materials Project or the Crystallography Open Database and relaxing it with the learned potential PET-OMat"}, "ground_state": {"method": "r²SCAN", "program": "our DFT code", "energy_above_hull_meV_per_atom": 0, "magnetic_order": "none"}, "run_times": {"this_property": ["Our DFT code, r²SCAN single point with density of states (4 atoms, 9×9×9 k-mesh, 16×16×16 k-mesh for the density of states): 10 s on 4 vCPUs (AMD EPYC)."]}}